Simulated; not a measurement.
{"formula": "TlCo2SnCl8", "space_group": "R-3", "property": "Bader charges", "method": {"name": "r²SCAN+U+rVV10 (U = 2.3 eV on Co), with Bader's analysis of the density", "program": "our DFT code", "known_error": "In our tests on over 100 crystals, our DFT code's and VASP's mean charges of an element differed by 0.01 e in the median, and by about 0.3 e at most, in perchlorates, where our DFT code's match a calculation with all the electrons."}, "notes": ["A Bader charge is not an oxidation state: in a salt it's usually smaller, and in an alloy it also counts how the atoms share the space.", "Our own script averages the atoms' charges, and gives any maximum of the density on a bond between two like atoms of a non-metal or metalloid to those atoms.", "The values leave out spin–orbit coupling.", "The remaining notes are on the crystal's structure and ground state.", "In our tests on five chlorides and bromides, the gap in r²SCAN with a U was up to 1.5 eV too narrow.", "r²SCAN+U+rVV10 can choose the wrong magnetic order, or give one to a crystal that really has none."], "values": {"mean_charges_e": {"Tl": 0.82, "Co": 1.21, "Sn": 1.71, "Cl": -0.62}, "mean_basin_volumes_Å3": {"Tl": 33.0, "Co": 12.7, "Sn": 16.5, "Cl": 28.9}}, "structure": {"cell": {"a": 6.272, "c": 26.936}, "sites": [["Tl", "3a", 0, 0, 0], ["Co", "6c", 0, 0, 0.2507], ["Sn", "3b", 0, 0, 0.5], ["Cl", "6c", 0, 0, 0.3324], ["Cl", "18f", -0.019, 0.3291, 0.4435]], "relaxed_in": "r²SCAN+U+rVV10 (U = 2.3 eV on Co)", "starting_structure": "a calculated one from the Alexandria database"}, "ground_state": {"method": "r²SCAN+U+rVV10", "program": "our DFT code", "energy_above_hull_meV_per_atom": 130, "magnetic_order": "antiferromagnetic"}, "run_times": {"this_property": ["Our DFT code, r²SCAN+U+rVV10 single point with Bader charges (24 atoms, 100 k-points, spin-polarised): 65 s on 16 vCPUs (Intel Xeon)."]}}